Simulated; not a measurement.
{"formula": "MnHfO4", "space_group": "P2/c", "property": "phonon spectrum", "method": {"name": "harmonic phonons by finite displacements in r²SCAN+U", "program": "The DFT code for the forces and phonopy 4.13 for the interpolation, with our own scripts for the force constants and sums", "known_error": "In our tests of r²SCAN on magnetic insulators, mostly with a U, the highest optical frequency at Γ, without any longitudinal shift, was typically 1% from the measured one and at worst 35% (17 crystals), and the entropy, which lacks the spins' part, up to 22% too low (4)."}, "notes": ["The force constants are from frozen waves at 8 distinct wavevectors, on a superlattice that is at least 9 Å across.", "The LO–TO splitting is from Born charges and ε∞ found by perturbation theory with PBEsol+U, on the crystal as relaxed in PBEsol+U, with a U of 3.9 eV on Mn, so the longitudinal modes and the highest frequency are less sure than the rest.", "The sums over the modes are given whether or not the crystal survives to each temperature, and leave out anharmonicity, thermal expansion and the spins' part.", "An instability between the calculated wavevectors could be missed, as could a weak one to a uniform strain.", "The Debye temperature is that of a Debye spectrum with the same mean frequency, and can lie far from the usual one, which rests on the sound waves.", "The dispersion's lines are in the reciprocal axes of the conventional cell, and run from Γ up to the wave that doubles the primitive cell. A point with * is interpolated, which is least sure for the lowest branches, and can make a real mode imaginary. At ζ = 0 the longitudinal modes have their shift for that direction. On a superlattice under 10 Å across, a low mode with * can be off by half or more, as one was in our test of HfVGe. Here the interpolation may well make the lowest modes too soft.", "Wavevectors q are in the reciprocal axes of the conventional cell.", "The values leave out spin–orbit coupling.", "The remaining notes are on the crystal's structure and ground state.", "In our tests on oxides, the gap in r²SCAN with a U missed measured ones by 0.5 eV on average, and was about as often too wide as too narrow.", "r²SCAN+U can choose the wrong magnetic order, or give one to a crystal that really has none."], "caution": "Some of these results are doubtful; see the notes after them.", "structure": {"cell": {"a": 4.744, "b": 5.22, "c": 5.016, "beta": 97.87}, "sites": [["Mn", "2e", 0, 0.1629, 0.25], ["Hf", "2f", 0.5, 0.7132, 0.25], ["O", "4g", 0.23, 0.0826, 0.9757], ["O", "4g", 0.259, 0.4033, 0.4015]], "relaxed_in": "r²SCAN+U (U = 1.7 eV on Mn)", "starting_structure": "a calculated one from the Alexandria database"}, "values": {"has_imaginary_modes": false, "highest_frequency_cm-1": 786, "optical_frequencies_at_gamma_cm-1": [74, 92, 129, 135, 174, 196, 247, 268, 272, 295, 318, 337, 363, 363, 367, 374, 417, 429, 491, 495, 497, 514, 534, 546, 574, 575, 613, 644, 650, 657, 680, 695, 762], "frequencies_at_zone_boundary_cm-1": {"q = (1/2, 0, 1/2)": [51, 51, 130, 130, 156, 156, 207, 207, 208, 208, 278, 278, 295, 295, 322, 322, 376, 376, 421, 421, 465, 465, 502, 502, 547, 547, 559, 559, 588, 588, 612, 612, 711, 711, 740, 740], "q = (0, 1/2, 0)": [61, 77, 109, 122, 125, 140, 143, 216, 217, 242, 280, 304, 316, 324, 324, 337, 358, 388, 389, 397, 472, 475, 495, 506, 511, 553, 553, 560, 609, 634, 639, 650, 681, 710, 729, 752], "q = (0, 0, 1/2)": [72, 72, 119, 119, 142, 142, 157, 157, 224, 224, 262, 262, 299, 299, 341, 341, 380, 380, 393, 393, 478, 478, 499, 499, 544, 544, 561, 561, 593, 593, 655, 655, 711, 711, 740, 740], "q = (1/2, 1/2, 0)": [78, 112, 121, 128, 133, 168, 172, 226, 253, 259, 262, 276, 276, 297, 333, 337, 375, 379, 391, 395, 481, 482, 505, 511, 536, 548, 549, 565, 600, 611, 618, 642, 660, 687, 746, 751], "q = (0, 1/2, 1/2)": [79, 79, 132, 132, 159, 159, 196, 196, 242, 242, 277, 277, 325, 325, 333, 333, 358, 358, 402, 402, 497, 497, 516, 516, 518, 518, 545, 545, 594, 594, 617, 617, 707, 707, 755, 755], "q = (1/2, 0, 0)": [80, 101, 106, 112, 138, 155, 184, 198, 213, 230, 258, 286, 298, 314, 318, 323, 356, 365, 385, 389, 472, 481, 526, 527, 555, 556, 557, 558, 575, 602, 613, 637, 705, 706, 734, 786], "q = (1/2, 1/2, 1/2)": [89, 89, 114, 114, 139, 139, 228, 228, 249, 249, 281, 281, 310, 310, 321, 321, 348, 348, 430, 430, 490, 490, 516, 516, 544, 544, 562, 562, 576, 576, 608, 608, 702, 702, 724, 724]}, "dispersion_cm-1": {"(ζ, 0, 0)": {"ζ = 0": [0, 0, 0, 92, 95, 129, 135, 174, 235, 247, 268, 276, 295, 318, 337, 363, 363, 367, 392, 417, 439, 491, 495, 497, 531, 542, 546, 574, 613, 644, 650, 657, 680, 695, 719, 762], "ζ = 1/4*": [59, 65, 99, 104, 114, 144, 149, 174, 235, 238, 252, 291, 291, 323, 331, 345, 345, 376, 380, 407, 453, 490, 505, 510, 546, 547, 548, 569, 602, 612, 629, 652, 696, 703, 725, 776], "ζ = 1/2": [80, 101, 106, 112, 138, 155, 184, 198, 213, 230, 258, 286, 298, 314, 318, 323, 356, 365, 385, 389, 472, 481, 526, 527, 555, 556, 557, 558, 575, 602, 613, 637, 705, 706, 734, 786]}, "(0, ζ, 0)": {"ζ = 0": [0, 0, 0, 74, 92, 129, 135, 196, 213, 247, 268, 271, 295, 319, 337, 363, 363, 369, 374, 417, 429, 491, 495, 514, 534, 546, 574, 575, 611, 625, 644, 657, 680, 694, 698, 762], "ζ = 1/4*": [37, 55, 82, 95, 106, 138, 143, 207, 215, 244, 279, 285, 306, 313, 329, 354, 360, 381, 381, 409, 439, 489, 501, 506, 528, 543, 565, 569, 610, 626, 645, 654, 681, 702, 711, 759], "ζ = 1/2": [61, 77, 109, 122, 125, 140, 143, 216, 217, 242, 280, 304, 316, 324, 324, 337, 358, 388, 389, 397, 472, 475, 495, 506, 511, 553, 553, 560, 609, 634, 639, 650, 681, 710, 729, 752]}, "(0, 0, ζ)": {"ζ = 0": [0, 0, 0, 89, 92, 129, 135, 174, 200, 247, 268, 272, 295, 318, 337, 363, 363, 367, 377, 417, 491, 492, 495, 497, 518, 546, 574, 574, 613, 644, 650, 657, 680, 695, 695, 762], "ζ = 1/4*": [46, 56, 93, 109, 115, 137, 143, 169, 206, 236, 262, 271, 278, 335, 335, 349, 365, 379, 395, 396, 480, 486, 497, 502, 524, 549, 557, 586, 597, 612, 649, 658, 696, 704, 721, 755], "ζ = 1/2": [72, 72, 119, 119, 142, 142, 157, 157, 224, 224, 262, 262, 299, 299, 341, 341, 380, 380, 393, 393, 478, 478, 499, 499, 544, 544, 561, 561, 593, 593, 655, 655, 711, 711, 740, 740]}}, "density_of_states": {"bin_width_cm-1": 40, "percent_of_modes": [0, 3, 6, 8, 4, 5, 6, 7, 8, 6, 3, 2, 9, 8, 7, 5, 3, 5, 5, 1]}, "mean_frequency_cm-1": 400, "mean_frequency_by_element_cm-1": {"Mn": 349, "Hf": 147, "O": 476}, "debye_temperature_of_the_mean_frequency_K": 767, "widest_gap_cm-1": 0, "zero_point_energy_meV_per_atom": 74.3, "vibrational_free_energy_meV_per_atom": {"50 K": 74, "100 K": 73, "200 K": 66, "298 K": 51, "600 K": -26, "1000 K": -183}, "vibrational_entropy_J_per_K_mol_atoms": {"50 K": 1.0, "100 K": 3.8, "200 K": 10.6, "298 K": 16.9, "600 K": 31.4, "1000 K": 43.4}, "isochoric_heat_capacity_J_per_K_mol_atoms": {"50 K": 2.3, "100 K": 6.3, "200 K": 13.6, "298 K": 18.0, "600 K": 22.8, "1000 K": 24.1}, "isochoric_specific_heat_at_298_K_J_per_g_K": 0.364, "mean_on_site_force_constant_N_per_m": {"Mn": 459, "Hf": 322, "O": 242}, "rms_displacement_along_one_axis_at_298_K_Å": null, "rms_displacement_along_one_axis_at_0_K_Å": null, "rms_displacement_by_axis_at_298_K_Å": null}, "ground_state": {"method": "r²SCAN+U", "program": "dft", "energy_above_hull_meV_per_atom": 50, "magnetic_order": "antiferromagnetic"}, "notes_on_the_results": {"notes": ["No mode is imaginary at the wavevectors that were calculated. Between them the interpolation dips to 9i cm⁻¹ in a few modes, which is probably its own error.", "The optical frequencies at Γ are without the shift of the longitudinal modes, which takes none above the highest.", "The zone's boundary is listed only where a wave doubles the cell. The softest mode there has 76% of its kinetic energy on Hf and 21% on O.", "The spectrum has no gap wider than 6 cm⁻¹.", "The displacements are unsettled and may be far off, and the sums at 50 to 200 K are less sure than the rest, since they rest on the longest waves, which the interpolation makes too soft.", "The forces are those of its calculated antiferromagnetic order at 0 K."]}, "run_times": {"this_property": ["r²SCAN+U single point, 85 runs (spin-polarised): from 25 s (24 atoms, 96 k-points) to 1.8 min (48 atoms, 48 k-points) on 16 vCPUs (AMD EPYC), summing to 99 min.", "PBEsol+U single point (24 atoms, 40 k-points, spin-polarised): 20 s on 4 vCPUs (AMD EPYC).", "PBEsol+U single point (24 atoms, 168 k-points, spin-polarised): 27 s on 16 vCPUs (AMD EPYC).", "PBEsol+U relaxation (24 atoms, 40 k-points, spin-polarised, 8 steps): 19 s on 16 vCPUs (AMD EPYC).", "PBEsol+U single point with band energies, 2 runs (24 atoms, 168 k-points, spin-polarised): 21 s (bands at 17 k-points) and 31 s (bands at 93 k-points) on 16 vCPUs (AMD EPYC).", "PBEsol+U DFPT permittivity and Born charges with their ground state (24 atoms, 75 k-points, further k-points of its own for the field's response, spin-polarised): 1.9 min on 16 vCPUs (AMD EPYC).", "phonopy, phonon spectrum and thermal properties from given force constants (12 atoms): 6 s on 4 vCPUs (AMD EPYC).", "phonopy, phonon density of states from given force constants (12 atoms): 4 s on 4 vCPUs (AMD EPYC).", "phonopy, phonon dispersion from given force constants (12 atoms): 2 s on 4 vCPUs (AMD EPYC).", "Together these used 27 vCPU-hours."]}}